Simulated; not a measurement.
{"formula": "Ba2HgB2S6", "space_group": "C2/m", "property": "effective masses", "method": {"name": "r²SCAN without spin–orbit coupling or phonons, as the bare bands' conductivity masses, averaged over each edge's carriers at 300 K", "program": "The DFT code and BoltzTraP2 26.3.1"}, "notes": ["A carrier's mass is the harmonic mean over directions.", "The distance to the next band is the least at one k-point, among the states within 0.1 eV of the edge.", "Coordinates of k are in the reciprocal axes of the conventional cell."], "caution": "Some of these results are doubtful; see the notes after them.", "values": {"electron_mass_mₑ": 0.55, "electron_masses_by_direction_mₑ": {"along b": 0.23, "at 2° from a": 1.3, "at 2° from the normal to the ab plane": 2.9}, "electron_density_of_states_mass_mₑ": 1.3, "effective_density_of_conduction_states_at_300_K_per_cm3": 3.8e+19, "conduction_bottom_at": "near k = (0.38, 0, −0.25)", "distance_to_the_next_conduction_band_eV": 1.66, "hole_mass_mₑ": 0.66, "hole_masses_by_direction_mₑ": {"along b": 0.26, "normal to the ab plane": 1.7, "along a": 11}, "hole_density_of_states_mass_mₑ": 1.9, "effective_density_of_valence_states_at_300_K_per_cm3": 6.5e+19, "valence_top_at": "zone-boundary point k = (1, 0, 0)", "distance_to_the_next_valence_band_eV": 0.26}, "structure": {"cell": {"a": 11.728, "b": 6.459, "c": 7.663, "beta": 114.81}, "sites": [["Ba", "4i", 0.197, 0, 0.7071], ["Hg", "2a", 0, 0, 0], ["B", "4i", 0.4658, 0, 0.2434], ["S", "4i", 0.2991, 0, 0.1683], ["S", "8j", 0.057, 0.2588, 0.2928]], "relaxed_in": "r²SCAN", "starting_structure": "a calculated one from the Alexandria database"}, "ground_state": {"method": "r²SCAN", "program": "dft", "energy_above_hull_meV_per_atom": 55, "magnetic_order": "none"}, "notes_on_the_results": {"notes": ["The gap of these bands, 0.63 eV, is well under HSE06's with spin–orbit coupling, 1.17, so a light band's mass is probably too light.", "The remaining notes are on the crystal's structure and ground state.", "Without spin–orbit coupling, a narrow gap in r²SCAN of a compound of Sb, Te, Hg or Tl can be too wide as well as too narrow."], "on_the_method": {"known_error": "These bands' gap is far from HSE06's, which our tests don't cover, and a light band's mass can then be off by a factor of two or more."}}, "run_times": {"this_property": ["r²SCAN single point with band energies, 6 runs (11 atoms, 100 k-points): from 8 s (bands at 60 k-points) to 15 s (bands at 320 k-points) on 16 vCPUs (Intel Xeon), summing to 68 s.", "r²SCAN single point with band energies (11 atoms, 100 k-points, bands at 1 k-point): 14 s on 4 vCPUs (Intel Xeon).", "BoltzTraP2, band interpolation and Boltzmann transport (11 atoms, 3 bands, 736 irreducible k-points): 25 s on 4 vCPUs (Intel Xeon).", "Together these used 21 vCPU-minutes."]}}